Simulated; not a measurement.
{"formula": "AgGaO2", "space_group": "P6_3/mmc", "property": "Seebeck coefficient against doping and temperature", "of": {"carriers": "holes"}, "method": {"name": "Boltzmann equation at a constant relaxation time, on HSE06's bands with spin–orbit coupling, as our own script fitted them to its levels and r²SCAN's", "program": "The DFT code and BoltzTraP2 26.3.1", "known_error": "In our only tests with gaps over 1 eV in r²SCAN, on three oxides and TiCoSb, whose gaps reach 2.2 eV, it fell short of all 14 measured coefficients, typically by a third. Our checks add no k-points between the lines that a note describes, so a value can occasionally be off by several times what they show, above all where many bands cross near an edge, as in a supercell."}, "notes": ["Each mass is that of one parabolic band with as many holes and the same conductivity or Seebeck coefficient.", "The values without an axis are for grains of all orientations side by side.", "While one sign of carrier conducts, the coefficient depends on how the relaxation time changes with energy, and not on its length. The second set of values has scattering in proportion to the density of states, which in doped crystals missed measurements by more, nearly always falling short, and sometimes had the wrong sign.", "Doping only moves the Fermi level in the static crystal's bands, which is crude at 10²¹ per cm³. Phonon drag and polarons are left out, and whether the crystal can be so doped or so heated isn't calculated.", "The remaining notes are on the crystal's structure and ground state.", "r²SCAN puts Cu's and Ag's filled d levels too high, so such a compound's gap is typically 0.8 to 1.5 eV too narrow, and can close."], "caution": "Some of these results are doubtful; see the notes after them.", "values": {"net_doping_per_cm3": [1e+18, 1e+19, 1e+20, 1e+21], "seebeck_coefficient_microvolt_per_K": {"300 K": [748, 550, 353, 169], "600 K": [820, 622, 424, 227], "900 K": [851, 653, 454, 255]}, "seebeck_coefficient_with_scattering_by_density_of_states_microvolt_per_K": {"300 K": [710, 512, 318, 157], "600 K": [825, 627, 430, 241], "900 K": [870, 672, 474, 277]}, "seebeck_coefficient_by_axis_microvolt_per_K": {"a": {"300 K": [744, 546, 350, 165], "600 K": [819, 621, 423, 227], "900 K": [854, 655, 457, 259]}, "c": {"300 K": [758, 559, 362, 177], "600 K": [822, 624, 426, 227], "900 K": [844, 646, 447, 246]}}, "conductivity_over_relaxation_time_1e18_per_ohm_m_s": {"300 K": [0.018, 0.18, 1.8, 17], "600 K": [0.017, 0.17, 1.7, 17], "900 K": [0.017, 0.17, 1.7, 17]}, "conductivity_over_relaxation_time_by_axis_1e18_per_ohm_m_s": {"a": {"300 K": [0.019, 0.19, 1.9, 18], "600 K": [0.018, 0.18, 1.8, 18], "900 K": [0.018, 0.18, 1.8, 18]}, "c": {"300 K": [0.015, 0.15, 1.5, 15], "600 K": [0.015, 0.15, 1.5, 16], "900 K": [0.015, 0.15, 1.5, 16]}}, "fermi_level_below_the_valence_band_top_eV": {"300 K": [-0.16, -0.1, -0.04, 0.03], "600 K": [-0.37, -0.25, -0.13, 0.0], "900 K": [-0.6, -0.42, -0.24, -0.05]}, "conductivity_mass_in_electron_masses": {"300 K": [1.6, 1.6, 1.6, 1.7], "600 K": [1.6, 1.6, 1.6, 1.6], "900 K": [1.6, 1.6, 1.6, 1.6]}, "seebeck_mass_in_electron_masses": {"300 K": [7.2, 7.2, 7.2, 7.3], "600 K": [6.3, 6.3, 6.3, 6.0], "900 K": [5.3, 5.3, 5.3, 5.1]}, "highest_power_factor_over_relaxation_time_1e10_W_per_m_K2_s": {"300 K": 48, "600 K": 88, "900 K": 110}, "doping_at_that_power_factor_per_cm3": {"300 K": 1e+21, "600 K": 1e+21, "900 K": 1e+21}, "seebeck_coefficient_at_that_power_factor_microvolt_per_K": {"300 K": 169, "600 K": 227, "900 K": 255}, "gap_of_these_bands_eV": 2.05}, "structure": {"cell": {"a": 2.984, "c": 12.418}, "sites": [["Ag", "2c", "1/3", "2/3", 0.25], ["Ga", "2a", 0, 0, 0], ["O", "4f", "1/3", "2/3", 0.0808]], "relaxed_in": "r²SCAN", "starting_structure": "a calculated one from the Open Quantum Materials Database"}, "ground_state": {"method": "r²SCAN", "program": "dft", "energy_above_hull_meV_per_atom": 0, "magnetic_order": "none"}, "notes_on_the_results": {"notes": ["The bands are r²SCAN's, corrected by a fit to HSE06's own levels at 44 k-points. Near the edges the fit misses a point that is left out of it by about 1 meV, on average.", "The bands have a gap of 2.05 eV, against a gap of 1.13 eV in r²SCAN with spin–orbit coupling.", "The sums count the calculated bands' states within 1.2 eV of the band edges, with BoltzTraP2's limit on the Fermi function's argument (fd._FD_XMAX) set to 60. For the second set, our script finds the mean squared velocity at each energy in bins of 0.005 meV, on up to eight randomly shifted k-meshes.", "BoltzTraP2 interpolated the bands from 560 k-points that symmetry leaves distinct, and misses further points near the edges by about 1 meV. The crystal's lattice planes lie up to 12.4 Å apart, so each k-point near a band edge was put on a line of 12 across the zone, at right angles to those planes. As a check, the sums were repeated with lines of half as many, and with a Fourier series that is smoother from one line to the next, each time with other random shifts. That changes the given tables of Seebeck coefficients and conductivities by 3% or less, with a coefficient's size taken as at least 86 μV/K and at most 500.", "The highest power factor is sought among the dopings of 10¹⁷ to 10²¹ per cm³ that give the coefficient the carriers' own sign, and leave the Fermi level within 0.5 eV of the gap. At 300, 600 and 900 K it is still rising at one of those limits."]}, "run_times": {"this_property": ["r²SCAN+SOC single point with band energies, 3 runs (8 atoms, 128 k-points): from 8 s (bands at 40 k-points) to 16 s (bands at 147 k-points) on 16 vCPUs (AMD EPYC), summing to 34 s.", "r²SCAN+SOC single point with band energies, 3 runs (8 atoms, 128 k-points): from 10 s (bands at 1 k-point) to 12 s (bands at 9 k-points) on 4 vCPUs (AMD EPYC), summing to 34 s.", "Gaussian-process model of a hybrid's correction to the bands, 3 runs: 2 s each on 4 vCPUs (AMD EPYC), summing to 6 s.", "HSE06+SOC single point with band energies, 2 runs (8 atoms, 72 k-points, light settings): 60 s (bands at 12 k-points) and 71 s (bands at 18 k-points) on 16 vCPUs (AMD EPYC).", "r²SCAN+SOC single point with band energies, 2 runs (8 atoms, 128 k-points, bands at 162 k-points): 11 to 32 s each on 16 vCPUs (Intel Xeon).", "BoltzTraP2, band interpolation and Boltzmann transport, 3 runs (8 atoms, 5 bands): from 17 s (482 irreducible k-points) to 18 s (560 irreducible k-points) on 4 vCPUs (Intel Xeon), summing to 53 s.", "Together these used 62 vCPU-minutes."]}}